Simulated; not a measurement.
{"formula": "Ba4HfTi3O12", "space_group": "I4mm", "property": "vacancy", "of": {"defect": "Hf vacancy", "charge": 0}, "method": {"name": "r²SCAN supercell, relaxed in a fixed cell", "program": "dft", "known_error": "In 25 pure metals the vacancy's energy was 0.3 eV from the measured one on average and up to 1.1 eV off, and five vacancies other than O's in compounds with a gap were 0.2 to 1.1 eV too low; no alloy or metallic compound was checked, and of magnetic compounds only two oxides, whose O vacancies were 0.3 and 0.9 eV too high."}, "notes": ["Those differ slightly, which adds to the error of any difference between the runs, and can by itself fail a check.", "It is in a supercell of 80 atoms that repeats every 11.4 Å.", "In the compound the chemical potential of Hf is at most its element's, and wherever it is lower, the vacancy costs less by as much.", "Only the neutral defect was calculated, though in a crystal with a gap a charged one may cost less.", "The values leave out spin–orbit coupling.", "The remaining notes are on the crystal's structure and ground state.", "The gap in r²SCAN is typically 20 to 30% too narrow, by our tests."], "caution": "Some of these results are doubtful; see the notes after them.", "values": {"formation_energy_with_its_atom_put_in_its_element_eV": 14.88, "the_same_with_no_atom_moved_eV": 18.07, "element_as": "hcp Hf (space group P6_3/mmc)", "change_of_net_moment_muB": 2.0}, "structure": {"cell": {"a": 8.061, "c": 8.185}, "sites": [["Ba", "8c", 0.2493, 0.2493, 0], ["Hf", "2a", 0, 0, 0.2527], ["Ti", "2a", 0, 0, 0.7507], ["Ti", "4b", 0, 0.5, 0.2377], ["O", "2a", 0, 0, 0.0001], ["O", "2a", 0, 0, 0.5129], ["O", "4b", 0, 0.5, 0.0154], ["O", "8d", 0.2496, 0, 0.7557], ["O", "8d", 0.2574, 0, 0.2584]], "relaxed_in": "r²SCAN", "starting_structure": "an ordered model of a disordered alloy, made by putting other elements into a structure from the Materials Project or the Crystallography Open Database and relaxing it with the learned potential PET-OMat"}, "ground_state": {"method": "r²SCAN", "program": "dft", "energy_above_hull_meV_per_atom": 8, "magnetic_order": "none"}, "notes_on_the_results": {"notes": ["Another defect let the crystal relax to a form that is 4 meV per atom lower, so the crystal is unstable at 0 K.", "Relaxing moves the nearest atoms: 6 O by between 1.19 Å inwards and 0.20 Å outwards. The distances that shorten by 0.4 Å or more, to under 3.6 Å, are 1 O–O from 2.96 to 1.24 Å, 2 O–O from 2.93 to 2.46 Å and 1 O–O from 4.15 to 3.03 Å.", "The crystal's gap in r²SCAN is 2.50 eV, and the vacancy leaves 2.0 empty states in it, about 0.5 eV above the valence band.", "Many real oxides, nitrides and halides trap a hole on one or two anions beside a cation's vacancy, and a functional without exact exchange tends to spread it. So such a vacancy's empty levels may lie much deeper in the gap, and nothing here shows that it is a shallow acceptor.", "The vacancy is set against the supercell relaxed without it, which lies 0.18 eV under the undistorted crystal. A learned potential (PET-OMat) gave DFT its first guess. It finds the crystal itself ready to distort, as DFT does, so it didn't look for other minima, and one may be lower. Five further starting structures for DFT had a new bond or two between the vacancy's anions. One of those gave the lowest form. Its lead over the other forms may include the crystal's own gain. Also relaxed: the same site from a starting structure with bonded anions, 0.06 eV higher (its largest move is O's 1.47 Å and its shortest new contact is O–O at 1.24 Å); the same site from a starting structure with bonded anions, 0.09 eV higher (its largest move is O's 0.95 Å and its shortest new contact is O–O at 1.23 Å); the same site from its first guess, 0.89 eV higher (its largest move is O's 0.22 Å); the same site from a starting structure with bonded anions, 2.13 eV higher; the same site from a starting structure with bonded anions, 2.74 eV higher."]}, "run_times": {"this_property": ["The learned potential PET-OMat, relaxations of a supercell with a vacancy (79 atoms, 1 defect position): 41 s on 16 vCPUs (AMD EPYC).", "r²SCAN relaxation in a fixed cell, 11 runs (2×2×2 k-mesh): from 27 s (79 atoms, 5 steps) to 2.5 min (79 atoms, 21 steps) on 16 vCPUs (AMD EPYC), summing to 17 min.", "r²SCAN single point, 20 runs: from 30 s to 3.3 min (both of those: 79 atoms, 2×2×2 k-mesh, spin-polarised) on 16 vCPUs (AMD EPYC), summing to 22 min.", "r²SCAN single point, 3 runs: from 13 s (20 atoms, 32 k-points) to 48 s (79 atoms, 2×2×2 k-mesh) on 4 vCPUs (AMD EPYC), summing to 78 s.", "r²SCAN single point, 2 runs (79 atoms, 2×2×2 k-mesh, spin-polarised): 1.9 to 2.1 min each on 16 vCPUs (AMD EPYC).", "Together these used 12 vCPU-hours.", "Its runs, timed or not, include those on the perfect crystal, but not any shared ones behind its element's energy."]}}